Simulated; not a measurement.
{"title": "HF splitting its H–F bond over InF₄ and O, with a second HF as the proton's relay, on fluorinated bixbyite In₂O₃(111), with 10.1 F per nm²", "sort": "a cation's further halogenation", "process": "chemical etching, by neutral molecules or atoms in a vacuum, with no ions, light or solvent", "equation": "*InF₄ + *O + HF(g) + HF(g) → *InF₄–F + *O–H + HF(g)", "notation": "A star marks an atom that is bound to the rest of the solid, a dot a dangling bond, and (g) one molecule or atom in the gas. A cation is written with every halogen that touches it, shared ones included, and without its other anions, so that isn't its valence.", "surface": "fluorinated bixbyite In₂O₃(111), with 10.1 F per nm².", "molecules": ["HF, hydrogen fluoride"], "series": [{"series": "A molecule parts over two of the surface's atoms (the etchant: HF; the surface: fluorinated bixbyite In₂O₃(111), with 10.1 F per nm²; the site: 1; the cation's halogens: F₄; the atoms to which its halves are drawn: In and O)", "what_changes": "the proton's relay", "here": "HF"}, {"series": "A molecule parts over two of the surface's atoms (the etchant: HF; the proton's relay: HF; the cation's halogens: F₄; the atoms to which its halves are drawn: a cation and O)", "what_changes": "the surface and its site", "here": "fluorinated bixbyite In₂O₃(111), with 10.1 F per nm²; site 1, In and O"}], "method": {"slab": "The slab was cut from the bulk crystal, with 3 trilayers, of which the lowest is held. Some of the top layer's O were each exchanged for two F, at places that were sought with the learned potential PET-MAD and ranked in r²SCAN+rVV10. That layer is a disordered oxyfluoride, with one F in nine below the plane of its In. Its back is bare and relaxed. For this record DFT relaxed all but the 40 held atoms of the slab's 129 (In₄₈O₆₃F₁₈), in a periodic cell of 14.32 by 14.32 Å at 120° (1.78 nm²) that is 25 Å high.", "dft": "Plane-wave PAW DFT, with a cutoff of 570 eV (around which the plane waves fade out), the Γ point alone, Gaussian smearing of 0.01 eV and a dipole correction. Each gas is one molecule in a box, at the same cutoff. Structures were converged on r²SCAN+rVV10's own forces, to 0.03 eV/Å unless a doubt says otherwise, by our optimiser, in which a learned potential only chooses the next point. Each energy is then a single point with a search for lower electronic states, magnetic ones included. The values in HSE06-D3(BJ), rev-vdW-DF2, RPBE and ωB97M-V are such single points on r²SCAN+rVV10's structures, and not those methods' own minima or saddles. RPBE has no dispersion term, so can put a state that dispersion binds, as it does a large adsorbed molecule, far too high.", "search": "Paths were searched with the potential PET-MAD (PET-MAD-S 1.6, learned from r²SCAN without spin), with D3(BJ) added. From 2 choices of reacting atoms it relaxed 336 poses with the bonds half made, tried to climb from 50 of them to saddles, and drove the bonds from 30 other starts, and found 6 paths, repeats included. One of the lowest paths was then tried in DFT. Each saddle has a negative curvature in DFT, and was followed down on both sides. A lower path, or another reaction altogether, may exist. Any barrier between the gas and the path's start wasn't searched for in DFT. Beside those counts, a second search from 38 new starts, with another learned potential, offered DFT no further path. The lowest product was also sought by a second search, from new starts.", "zero_point_terms": "They are harmonic, from the vibrations of 14 atoms at and around the reacting bonds, with all the others held.", "warnings": "The optimiser's points go through the program's interface for dynamics, which can warn of a trajectory's energy whenever the search jumps to an unrelated structure. A real change of electronic state at a given structure shows against its single point, and is then listed as a doubt."}, "known_errors": ["This sort of step hasn't been checked against measurements. Where 17 saddles from the same search were set against experiments, mostly for small molecules on silicon and metals, r²SCAN+rVV10's energy from the gas was off by 0.38 eV on average (70% of their mean size), and too low in 16.", "In a random 44 steps with a whole barrier, a harder search from another seed moved that by a mean 0.04 eV (3%), and lowered no highest saddle by over 0.05 eV, but in two it found only a barrier 0.3 or 0.5 eV (5 or 48%) higher. Of eight with a partial or stray path, it lowered one by 1.05 eV (75% of those barriers' mean). Of 11 with no barrier, it gave a saddle in one. ", "Energies are electronic ones, extrapolated to no smearing, with no zero-point, thermal or entropy terms and no spin–orbit coupling. They hold for this slab and coverage, and the slab's size wasn't varied for this case."], "doubts": ["Some of these results are doubtful; see the notes after them."], "reacting_bonds": {"mechanism_searched": "The molecule's F goes to In. Its H goes to O. The proton goes by way of a second HF, which takes it and gives up one of its own.", "site_and_mechanism": "over two bonded atoms", "bonds_to_form": ["In105–F130", "F132–H131", "O89–H133"], "bonds_to_break": ["F130–H131", "F132–H133"], "bonds_free_to_break_or_stay": ["In105–O89"]}, "outcome": "One saddle was found on the path. The step's largest rise is from the adsorbed complex to the products apart.", "values": [{"quantity": "barrier, for a later part of the step", "definition": "The energy of the saddle less that of the adsorbed complex. The path itself starts 0.53 eV above the latter, and no barrier between those two was calculated.", "eV": {"r²SCAN+rVV10": 0.65, "HSE06-D3(BJ)": 0.62, "rev-vdW-DF2": 0.58, "RPBE": 0.4, "ωB97M-V": 0.57}, "agreement": "The slab's 4 methods with dispersion span 0.08 eV, or 12% of r²SCAN+rVV10's value.", "zero_point_term_to_add_eV": {"r²SCAN+rVV10": 0.09}}, {"quantity": "saddle's energy from the gas, for a later part of the step", "definition": "The energy of the saddle less that of the reactants apart. It's negative where the saddle lies below the gas's level.", "eV": {"r²SCAN+rVV10": -1.57, "HSE06-D3(BJ)": -1.25, "rev-vdW-DF2": -1.11, "RPBE": -0.22, "ωB97M-V": -1.39}, "agreement": "The slab's 4 methods with dispersion agree on the sign, and span 0.46 eV, or 29% of r²SCAN+rVV10's value. RPBE, without dispersion, has the same sign as r²SCAN+rVV10.", "zero_point_term_to_add_eV": {"r²SCAN+rVV10": 0.18}}, {"quantity": "reverse barrier, for a part of the step", "definition": "The energy of the saddle less that of the path's end.", "eV": {"r²SCAN+rVV10": 0.24, "HSE06-D3(BJ)": 0.25, "rev-vdW-DF2": 0.36, "RPBE": 0.53, "ωB97M-V": 0.26}, "agreement": "The slab's 4 methods with dispersion span 0.12 eV, or 50% of r²SCAN+rVV10's value.", "zero_point_term_to_add_eV": {"r²SCAN+rVV10": -0.01}}, {"quantity": "largest rise", "definition": "Each method's own largest rise from one state to a later one, between the reactants and the products, among the states that it calculated. In r²SCAN+rVV10 it's from the adsorbed complex to the products apart.", "eV": {"r²SCAN+rVV10": 1.25, "HSE06-D3(BJ)": 1.17, "rev-vdW-DF2": 0.99, "RPBE": 0.54, "ωB97M-V": 1.06}, "agreement": "The slab's 4 methods with dispersion span 0.26 eV, or 21% of r²SCAN+rVV10's value.", "zero_point_term_to_add_eV": {"r²SCAN+rVV10": 0.01}}, {"quantity": "adsorption energy", "definition": "The energy of the adsorbed complex less that of the reactants apart. It's negative where the gas binds, before it reacts. Only places near the reacting sites were searched.", "eV": {"HSE06-D3(BJ)": -1.87, "rev-vdW-DF2": -1.69, "RPBE": -0.62, "ωB97M-V": -1.96}, "zero_point_term_to_add_eV": {"r²SCAN+rVV10": 0.09}}, {"quantity": "reaction energy", "definition": "The energy of the products apart less that of the reactants apart. It's negative where the step releases energy. The surface after was relaxed from this path's end, and may not be in its lowest form.", "eV": {"r²SCAN+rVV10": -0.96, "HSE06-D3(BJ)": -0.7, "rev-vdW-DF2": -0.71, "RPBE": -0.21, "ωB97M-V": -0.9}, "agreement": "The slab's 4 methods with dispersion agree on the sign, and span 0.26 eV, or 27% of r²SCAN+rVV10's value. RPBE, without dispersion, has the same sign as r²SCAN+rVV10.", "zero_point_term_to_add_eV": {"r²SCAN+rVV10": 0.1}}, {"quantity": "reaction energy before anything leaves", "definition": "The energy of the path's end less that of the reactants apart.", "eV": {"r²SCAN+rVV10": -1.8, "HSE06-D3(BJ)": -1.5, "rev-vdW-DF2": -1.47, "RPBE": -0.76, "ωB97M-V": -1.65}, "agreement": "The slab's 4 methods with dispersion agree on the sign, and span 0.33 eV, or 18% of r²SCAN+rVV10's value. RPBE, without dispersion, has the same sign as r²SCAN+rVV10.", "zero_point_term_to_add_eV": {"r²SCAN+rVV10": 0.18}}, {"quantity": "desorption energy of what leaves", "definition": "The energy of the products apart less that of the path's end. It includes the surface's relaxation afterwards, and no barrier to it was searched for.", "eV": {"r²SCAN+rVV10": 0.84, "HSE06-D3(BJ)": 0.81, "rev-vdW-DF2": 0.77, "RPBE": 0.54, "ωB97M-V": 0.76}, "agreement": "The slab's 4 methods with dispersion agree on the sign, and span 0.08 eV, or 10% of r²SCAN+rVV10's value. RPBE, without dispersion, has the same sign as r²SCAN+rVV10.", "zero_point_term_to_add_eV": {"r²SCAN+rVV10": -0.09}}], "notes": ["A separate search over sites and conformers found no product of this equation alone that lies more than 0.05 eV below this path's.", "No rate is given, since the barrier or the vibrations that were calculated don't support one."], "states": {"about": "All of these are r²SCAN+rVV10's, unless a key names another method. An atom's number is its place in the cell, and a bonded neighbour is any atom within about 1.3 times the sum of the covalent radii, which at a saddle can be a mere contact. Energies count from the surface before the step, with any arriving gas far away. An imaginary wavenumber is from DFT's curvature along a direction that the optimiser's model gave, so its size is a lower limit. Stiff vibrations are the harmonic ones above 1300 cm⁻¹, of the atoms around the reacting bonds alone. A slab's gap and edges are those of the whole thin slab at its k-points, surface states and underside included, so they aren't the material's own. Where a molecule has no bound empty level, its LUMO is a state of its box. The dipole is the whole cell's, and is positive where its positive end is on top.", "in_order": [{"state": "the surface before the step", "is": "a minimum", "lengths_Å": {"In105–O89": 2.13}, "bonded_neighbours_Å": {"O89": "In107 2.12, In105 2.13, In63 2.13, In102 2.39", "In105": "F116 2.07, F122 2.16, F119 2.17, F127 2.34, O86 2.11, O89 2.13"}, "bader_charges_e": {"O89": -1.29, "In105": 2.11}, "gap_eV": {"r²SCAN+rVV10": 1.55, "HSE06-D3(BJ)": 2.55}, "band_edges_from_the_vacuum_eV": {"r²SCAN+rVV10": {"highest_filled": -7.66, "lowest_empty": -6.11}, "HSE06-D3(BJ)": {"highest_filled": -8.44, "lowest_empty": -5.89}}, "dipole_e_Å": -1.09}, {"state": "the first arriving gas", "is": "a molecule of HF", "lengths_Å": {"F130–H131": 0.92}, "stiff_vibrations_per_cm": [4095], "bonded_neighbours_Å": {"F130": "H131 0.92", "H131": "F130 0.92"}, "bader_charges_e": {"F130": -0.72, "H131": 0.72}, "homo_lumo_gap_eV": {"r²SCAN+rVV10": 9.73, "HSE06-D3(BJ)": 10.74}}, {"state": "the second arriving gas", "is": "a molecule of HF", "lengths_Å": {"F132–H133": 0.92}, "stiff_vibrations_per_cm": [4095], "bonded_neighbours_Å": {"F132": "H133 0.92", "H133": "F132 0.92"}, "bader_charges_e": {"F132": -0.72, "H133": 0.72}, "homo_lumo_gap_eV": {"r²SCAN+rVV10": 9.73, "HSE06-D3(BJ)": 10.74}}, {"state": "the adsorbed complex", "is": "a minimum off the path, the lowest that was found with the gas whole, which may lie at another site", "lengths_Å": {"F132–H131": 2.68, "F130–H131": 1.1, "F132–H133": 1.09, "F132–In105": 2.12, "F130–In107": 2.14}, "stiff_vibrations_per_cm": [1308, 1530, 1665], "bonded_neighbours_Å": {"In105": "O89 2.08, O86 2.12, O81 2.21, F116 2.11, F132 2.12, F127 2.25", "In107": "O109 2.05, O89 2.12, O78 2.17, F128 2.11, F130 2.14, F110 2.30", "F130": "H131 1.10, In107 2.14", "H131": "F130 1.10, F122 1.20", "F132": "H133 1.09, In105 2.12", "H133": "F132 1.09, F119 1.19"}, "bader_charges_e": {"In105": 2.05, "In107": 2.07, "F130": -0.74, "H131": 0.74, "F132": -0.75, "H133": 0.74, "sum over the atoms from the gas": -0.01}, "gap_eV": {"r²SCAN+rVV10": 1.54, "HSE06-D3(BJ)": 2.54}, "dipole_e_Å": -1.13, "other_bonds_since_the_reactants": "O81–In105, In93–F116, In105–F132, In107–F130, In108–F118, F119–H133 and F122–H131 formed, and In105–F119, In105–F122 and In107–F116 parted"}, {"state": "the path's start", "is": "a minimum", "energy_eV": -1.68, "lengths_Å": {"In105–F130": 2.08, "F132–H131": 1.08, "O89–H133": 0.96, "F130–H131": 1.21, "F132–H133": 2.1, "In105–O89": 2.21}, "other_bonds_since_the_reactants": "In63–F110, In63–F116, In93–F132 and In102–F118 formed, and In63–O89, O89–In102 and In105–F127 parted"}, {"state": "the saddle", "is": "a saddle", "energy_eV": -1.57, "lengths_Å": {"In105–F130": 2.04, "F132–H131": 1.02, "O89–H133": 0.97, "F130–H131": 1.35, "F132–H133": 1.77, "In105–O89": 2.17}, "angles_deg": {"H131–F130–In105": 106, "O89–In105–F130": 78, "F130–H131–F132": 166, "H133–F132–H131": 79, "F132–H133–O89": 142, "In105–O89–H133": 112}, "imaginary_wavenumber_per_cm": 57, "stiff_vibrations_per_cm": [2364, 3636], "bonded_neighbours_Å": {"O89": "H133 0.97, In107 2.03, In105 2.17", "In105": "F130 2.04, F122 2.12, F119 2.17, F116 2.31, O89 2.17, O86 2.18", "F130": "In105 2.04", "H131": "F132 1.02", "F132": "H131 1.02", "H133": "O89 0.97"}, "bader_charges_e": {"O89": -1.22, "In105": 2.12, "F130": -0.73, "H131": 0.74, "F132": -0.79, "H133": 0.63}, "gap_eV": {"r²SCAN+rVV10": 1.57, "HSE06-D3(BJ)": 2.57}, "dipole_e_Å": -1.16, "other_bonds_since_the_reactants": "In63–F116 and In102–F118 formed, and In63–O89, O89–In102 and In105–F127 parted"}, {"state": "the path's end", "is": "a minimum", "energy_eV": -1.8, "lengths_Å": {"In105–F130": 2.03, "F132–H131": 0.99, "O89–H133": 0.99, "F130–H131": 1.4, "F132–H133": 1.62, "In105–O89": 2.19}, "stiff_vibrations_per_cm": [2749, 3264], "bonded_neighbours_Å": {"O89": "H133 0.99, In107 2.14, In105 2.19", "In105": "F130 2.03, F122 2.16, F119 2.21, F127 2.36, F116 2.39, O86 2.15, O89 2.19", "F130": "In105 2.03", "H131": "F132 0.99", "F132": "H131 0.99", "H133": "O89 0.99"}, "bader_charges_e": {"O89": -1.25, "In105": 2.13, "F130": -0.74, "H131": 0.75, "F132": -0.77, "H133": 0.65}, "gap_eV": {"r²SCAN+rVV10": 1.55, "HSE06-D3(BJ)": 2.55}, "dipole_e_Å": -1.28, "other_bonds_since_the_reactants": "In63–F116 and In102–F118 formed, and In63–O89 and O89–In102 parted"}, {"state": "the surface after the step", "is": "a minimum", "lengths_Å": {"In105–F130": 1.98, "O89–H133": 0.97, "In105–O89": 2.24}, "stiff_vibrations_per_cm": [3649], "bonded_neighbours_Å": {"O89": "H133 0.97, In107 2.15, In105 2.24, In93 2.55", "In105": "F130 1.98, F122 2.18, F119 2.21, F127 2.38, F116 2.41, O86 2.15, O89 2.24", "F130": "In105 1.98", "H133": "O89 0.97"}, "bader_charges_e": {"O89": -1.23, "In105": 2.12, "F130": -0.73, "H133": 0.62}, "gap_eV": {"r²SCAN+rVV10": 1.55, "HSE06-D3(BJ)": 2.55}, "band_edges_from_the_vacuum_eV": {"r²SCAN+rVV10": {"highest_filled": -7.69, "lowest_empty": -6.14}, "HSE06-D3(BJ)": {"highest_filled": -8.46, "lowest_empty": -5.92}}, "dipole_e_Å": -1.12, "other_bonds_since_the_reactants": "In63–F116, O89–In93 and In102–F118 formed, and In63–O89 and O89–In102 parted"}, {"state": "the leaving gas", "is": "a molecule of HF", "lengths_Å": {"F132–H131": 0.92}, "stiff_vibrations_per_cm": [4091], "bonded_neighbours_Å": {"H131": "F132 0.92", "F132": "H131 0.92"}, "bader_charges_e": {"H131": 0.72, "F132": -0.72}, "homo_lumo_gap_eV": {"r²SCAN+rVV10": 9.74, "HSE06-D3(BJ)": 10.74}}]}, "structures": {"about": "Positions in Å of the reacting groups and the atoms that hold them, with the vacuum along +z. The minima and saddles are r²SCAN+rVV10's. The slab is periodic in its plane, so two bonded atoms may be printed a cell apart.", "the path's start": "O86 0.21 3.99 12.33; O89 3.84 3.34 14.46; In93 3.47 -0.20 12.86; In105 1.82 3.93 13.82; In107 5.07 2.91 12.89; F116 2.92 3.43 11.97; F119 0.32 5.27 14.60; F122 2.88 5.66 14.44; F127 -0.47 1.67 14.05; F130 1.55 2.45 15.26; H131 2.26 1.50 15.03; F132 3.03 0.76 14.81; H133 3.86 2.66 15.14", "the saddle": "O86 0.21 4.04 12.34; O89 3.65 3.07 14.42; In93 3.48 -0.26 12.79; In105 1.70 3.85 13.91; In107 4.98 2.94 12.89; F116 2.90 3.57 11.95; F119 0.32 5.39 14.59; F122 2.94 5.51 14.34; F127 -0.26 1.77 13.97; F130 1.32 2.83 15.64; H131 1.93 1.63 15.50; F132 2.55 0.86 15.25; H133 3.60 2.24 14.93", "the path's end": "O86 0.16 4.03 12.28; O89 3.21 2.18 14.02; In93 3.51 -0.13 12.75; In105 1.55 3.59 13.86; In107 4.87 2.93 12.91; F116 2.91 3.56 11.90; F119 0.42 5.38 14.52; F122 3.16 4.99 14.17; F127 -0.09 1.89 13.93; F130 1.35 3.23 15.85; H131 2.42 2.57 16.45; F132 3.26 2.07 16.60; H133 3.38 2.04 14.98"}, "notes_on_the_results": {"doubts": ["The ending has many forms. This is the lowest that a search found in this cell, and an adsorbate may bring about a lower one. The slab's highest filled level lies in its lower half, about 0.3 eV inside the upper half's gap.", "The path's start lies 0.53 eV above the adsorbed complex. No path up to it was converged, so a higher saddle may lie there.", "At the path's start F130–H131 and F132–H133 parted already. No saddle was located for that, and one may lie higher.", "By the adsorbed complex, In108–F118 formed too. The equation doesn't show that, and the energies include it.", "One of the potential's lowest adsorbed complexes reacted as DFT relaxed it, by this step or another, so there may be a way with no barrier.", "By the path's start O89, F110, F116 and F118 have already moved by over 1 Å, with In63–F110, In63–F116 and In102–F118 formed, and In63–O89, O89–In102 and In105–F127 parted. No saddle was located for that, and one may lie higher.", "At the saddle none of the step's own bonds is clearly forming or breaking: each is either well beyond a bond's length or little changed by the unstable mode, in which F132 moves most. So it's either a very loose saddle or that of another motion on the way, such as a group's turning. Values that rest on it are this path's, and a better path may lie lower."]}, "run_times": ["search for the step's paths with the learned potential PET-MAD and D3(BJ), 2 runs (133 atoms): 15,127 to 15,163 s each on 16 vCPUs (AMD EPYC).", "starts for a second search with the learned potential PET-MAD and D3(BJ), 2 runs (133 atoms): 394 to 422 s each on 8 vCPUs (AMD EPYC).", "searches for saddles and their ends with a learned potential, and not DFT, 2 runs (133 atoms): 203 to 240 s each on one shared H100.", "search for the lowest product with the learned potential PET-MAD and D3(BJ), 2 runs (131 to 133 atoms): 532 to 616 s each on 16 vCPUs (AMD EPYC).", "r²SCAN+rVV10 relaxation, with the learned potential PET-MAD choosing the steps, 9 runs (129 to 133 atoms): 60 to 355 s each on 16 vCPUs (AMD EPYC, Intel Xeon, Intel Xeon 6975P-C).", "r²SCAN+rVV10 single point, with a search for lower electronic states, 12 runs (129 to 133 atoms): 67 to 211 s each on 16 vCPUs (AMD EPYC, Intel Xeon, Intel Xeon Platinum 8488C).", "r²SCAN+rVV10 relaxation of a molecule in the DFT code, with the learned potential PET-MAD choosing the steps, 3 runs (2 atoms): 11 to 17 s each on 8 vCPUs (AMD EPYC).", "r²SCAN+rVV10 single point of a molecule in the DFT code, with a search for lower electronic states, 3 runs (2 atoms): 14 to 17 s each on 8 vCPUs (AMD EPYC).", "first guesses at the step's saddles with the learned potential PET-MAD and D3(BJ) (131 atoms): 344 s on 16 vCPUs (Intel Xeon).", "relaxations with a learned potential, and not DFT (131 atoms): 77 s on one shared H100.", "checks of the proposed structures with the learned potential PET-MAD and D3(BJ) (131 atoms): 19 s on 8 vCPUs (Intel Xeon).", "rev-vdW-DF2 single point of a molecule in the DFT code, with a search for lower electronic states, 3 runs (2 atoms): 9 to 19 s each on 8 vCPUs (AMD EPYC).", "RPBE single point of a molecule in the DFT code, with a search for lower electronic states, 3 runs (2 atoms): 5 to 9 s each on 8 vCPUs (AMD EPYC).", "HSE06-D3(BJ) single point of a molecule in the DFT code, with a search for lower electronic states, 3 runs (2 atoms): 10 to 17 s each on 8 vCPUs (AMD EPYC).", "ωB97M-V single point of a molecule in the DFT code, with a search for lower electronic states, 3 runs (2 atoms): 28 to 50 s each on 8 vCPUs (AMD EPYC).", "rev-vdW-DF2 single point, with a search for lower electronic states, 3 runs (129 to 131 atoms): 57 to 215 s each on 16 vCPUs (AMD EPYC, Intel Xeon).", "RPBE single point, with a search for lower electronic states, 3 runs (129 to 131 atoms): 36 to 183 s each on 16 vCPUs (AMD EPYC, Intel Xeon).", "HSE06-D3(BJ) single point, with a search for lower electronic states, 2 runs (129 to 131 atoms): 431 to 610 s each on 16 vCPUs (Intel Xeon).", "ωB97M-V single point, with a search for lower electronic states, 3 runs (129 to 131 atoms): 1,300 to 1,922 s each on 16 vCPUs (AMD EPYC, AMD EPYC 9755, AMD EPYC 9R45).", "r²SCAN+rVV10 force constants by finite differences in the DFT code, 7 runs (129 to 133 atoms): 698 to 2,060 s each on 16 vCPUs (AMD EPYC, Intel Xeon).", "r²SCAN+rVV10 force constants by finite differences in the DFT code, 3 runs (2 atoms): 24 to 41 s each on 8 vCPUs (AMD EPYC).", "r²SCAN+rVV10 search for saddles and their ends in the DFT code, with the learned potential PET-MAD choosing the steps (133 atoms): 536 s on 16 vCPUs (Intel Xeon).", "HSE06-D3(BJ) single point, with a search for lower electronic states (129 atoms): 17 s on one H100.", "rev-vdW-DF2 single points on 4 structures in the DFT code, with a search for lower electronic states (133 atoms): 599 s on 16 vCPUs (AMD EPYC).", "RPBE single points on 4 structures in the DFT code, with a search for lower electronic states (133 atoms): 673 s on 16 vCPUs (Intel Xeon).", "HSE06-D3(BJ) single points on 4 structures in the DFT code, with a search for lower electronic states (133 atoms): 72 s on one H100.", "ωB97M-V single points on 4 structures in the DFT code, with a search for lower electronic states (133 atoms): 152 s on one H100."]}